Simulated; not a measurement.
{"formula": "CaLaIn2", "space_group": "Fm-3m", "property": "relaxed structure and formation energy", "method": {"name": "r²SCAN", "program": "dft", "known_error": "On alloys and other crystals with few anions or none in our tests, it missed measured formation enthalpies by 0.05 eV per atom and volumes by 1.5% on average. Its competing phases and elements may have used one too. Put on one zero, their energies agreed within 0.13 meV per atom in nine of ten, but about one magnetic run in fifty ended in another state."}, "notes": ["A learned potential took the relaxation's first steps, and DFT finished it. No distortion of lower symmetry was looked for, except any that an order of spins or orbitals brings, so the crystal may be unstable against one.", "The hull is built from a list of measured and predicted phases of these elements, in the same method. Most of those were relaxed by a learned potential and then loosely by DFT, which in a few left the potential's cell as it was.", "The states at the Fermi level are averaged over about 0.1 eV.", "The formation energy is relative to fcc Ca, double hcp La and tetragonal In.", "Our list of phases has no other structure of this formula, so none was compared."], "values": {"formation_energy_eV_per_atom": -0.616, "energy_above_hull_meV_per_atom": 7, "cohesive_energy_eV_per_atom": 3.32, "band_gap_eV": 0.0, "states_at_fermi_level_per_eV_per_atom": 0.61, "unenhanced_sommerfeld_coefficient_mJ_per_K2_per_mol_of_atoms": 1.43, "density_g_per_cm3": 5.7, "volume_Å3_per_atom": 29.77, "magnetic_order": "none", "dimensions_of_bonding": 3, "is_polar": false, "nearest_neighbours_Å": {"Ca–In": 3.38, "La–In": 3.38}, "neighbours": {"Ca": "8 In at 3.38 Å and 6 La at 3.90 Å", "La": "8 In at 3.38 Å and 6 Ca at 3.90 Å", "In": "4 Ca at 3.38 Å and 4 La at 3.38 Å"}, "shortest_distances_of_other_pairs_Å": {"In–In": 3.9}, "lowest_mixture_of_other_formulas": [{"formula": "CaIn", "space_group": "I4/mmm", "share_of_atoms": 0.5, "formation_energy_eV_per_atom": -0.586, "structure_is_from": "the Materials Project"}, {"formula": "LaIn", "space_group": "I4/mmm", "share_of_atoms": 0.5, "formation_energy_eV_per_atom": -0.66, "structure_is_from": "our own calculations"}], "energy_above_that_mixture_meV_per_atom": 7}, "structure": {"cell": {"a": 7.81}, "sites": [["Ca", "4a", 0, 0, 0], ["La", "4b", 0.5, 0.5, 0.5], ["In", "8c", 0.25, 0.25, 0.25]], "relaxed_in": "r²SCAN", "before_relaxation": {"source": "a calculated one from the Alexandria database", "space_group": "Fm-3m", "cell": {"a": 7.821}, "sites": [["Ca", "4a", 0, 0, 0], ["La", "4b", 0.5, 0.5, 0.5], ["In", "8c", 0.25, 0.25, 0.25]]}}, "notes_on_the_results": {"notes": ["The relaxed crystal is itself among the listed phases, one built by analogy with a form of CaCeIn₂.", "No lower state came from starting with parallel or opposed spins."]}, "run_times": {"relaxation_and_ground_state": ["The learned potential PET-MAD, first guess at the structure, which DFT may not use (4 atoms): 14 s on 4 vCPUs (AMD EPYC).", "r²SCAN single point, 8 runs: from 5 s (4 atoms, 7×7×7 k-mesh, light settings) to 17 s (8 atoms, 216 k-points, spin-polarised, light settings) on 4 vCPUs (AMD EPYC), summing to 73 s.", "r²SCAN relaxation, 2 runs (4 atoms, 4 steps): 8 s (7×7×7 k-mesh) and 15 s (12×12×12 k-mesh) on 4 vCPUs (AMD EPYC).", "r²SCAN single point with band energies (4 atoms, 7×7×7 k-mesh, bands at 72 k-points): 9 s on 4 vCPUs (AMD EPYC).", "Together these used 7.9 vCPU-minutes."]}}